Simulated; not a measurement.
{"formula": "C9H14O6", "space_group": "P2_1", "property": "band gap", "method": {"name": "HSE06, without phonons or spin–orbit coupling, but for the values that name the coupling", "program": "dft", "known_error": "In our tests on crystals of molecules or rare-gas atoms, HSE06's gap was 2 to 4.6 eV narrower than our G₀W₀'s and 3.8 narrower than one measured band gap, though 0.3 above one edge of absorption."}, "notes": ["Coordinates of k are in the reciprocal axes of the conventional cell."], "structure": {"cell": {"a": 8.691, "b": 5.028, "c": 10.39, "beta": 99.01}, "sites": [["C", "2a", 0.0365, 0, 0.3129], ["C", "2a", 0.0422, 0.2752, 0.3664], ["C", "2a", 0.177, 0.1087, 0.1215], ["C", "2a", 0.1764, 0.9452, 0.2453], ["C", "2a", 0.306, 0.1699, 0.4517], ["C", "2a", 0.3324, 0.0179, 0.3308], ["C", "2a", 0.3476, 0.1004, 0.1024], ["C", "2a", 0.3989, 0.5981, 0.7333], ["C", "2a", 0.4293, 0.1708, 0.2406], ["H", "2a", 0.0045, 0.1653, 0.9844], ["H", "2a", 0.0362, 0.8612, 0.3939], ["H", "2a", 0.073, 0.472, 0.7529], ["H", "2a", 0.1483, 0.3162, 0.1399], ["H", "2a", 0.177, 0.7346, 0.2197], ["H", "2a", 0.2252, 0.832, 0.76], ["H", "2a", 0.2781, 0.0349, 0.5269], ["H", "2a", 0.3558, 0.807, 0.9776], ["H", "2a", 0.3535, 0.6397, 0.6308], ["H", "2a", 0.3748, 0.2431, 0.0294], ["H", "2a", 0.3929, 0.8341, 0.364], ["H", "2a", 0.3829, 0.3857, 0.7511], ["H", "2a", 0.4067, 0.2889, 0.4914], ["H", "2a", 0.4271, 0.55, 0.1867], ["O", "2a", 0.069, 0.9277, 0.6441], ["O", "2a", 0.0703, 0.013, 0.0142], ["O", "2a", 0.1789, 0.3618, 0.4279], ["O", "2a", 0.3163, 0.7537, 0.8144], ["O", "2a", 0.3923, 0.8397, 0.0709], ["O", "2a", 0.4117, 0.4466, 0.2631]], "relaxed_in": "r²SCAN+rVV10", "starting_structure": "a measured one from the Crystallography Open Database"}, "values": {"band_gap_eV": 5.98, "gap_type": "indirect, but nearly direct", "valence_top_at": "Γ", "conduction_bottom_at": "zone-boundary point k = (0.5, 0, 0)", "least_direct_gap_eV": 5.99, "least_direct_gap_at": "Γ", "band_gap_with_spin_orbit_eV": 5.98}, "ground_state": {"method": "r²SCAN+rVV10", "program": "dft", "energy_above_hull_meV_per_atom": 189, "band_gap_eV": 4.68, "magnetic_order": "none"}, "notes_on_the_results": {"notes": ["Spin–orbit coupling doesn't change the gap in r²SCAN on this structure, and so is taken not to change HSE06's.", "The remaining notes are on the crystal's structure and ground state.", "Its volume ends 6% smaller than in the measured structure from which it began. The calculation leaves out thermal and zero-point expansion."]}, "run_times": {"this_property": ["HSE06 single point with band energies (58 atoms, 18 k-points, bands at 6 k-points): 30 s on 16 vCPUs (AMD EPYC).", "r²SCAN single point, 2 runs (58 atoms): 8 s (24 k-points) and 15 s (90 k-points) on 16 vCPUs (AMD EPYC).", "r²SCAN single point with band energies, 2 runs (58 atoms, 24 k-points): 8 s (bands at 11 k-points) and 34 s (bands at 73 k-points) on 16 vCPUs.", "r²SCAN+SOC single point with band energies (58 atoms, 24 k-points, with a search for the band edges over many further k-points): 2.5 min on 16 vCPUs (Intel Xeon).", "Together these used 65 vCPU-minutes.", "Of these, the runs added for a study of the band edges with spin–orbit coupling (methods run: r²SCAN, r²SCAN+SOC) used 57 vCPU-minutes.", "A calculation may also rest on runs that weren't added for it."]}}